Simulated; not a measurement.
{"formula": "Ba2PtAu3Sn4", "space_group": "P-4m2", "property": "Bader charges", "method": {"name": "r²SCAN, with Bader's analysis of the density", "program": "our DFT code", "known_error": "In our tests on over 100 crystals, our DFT code's and VASP's mean charges of an element differed by 0.01 e in the median, and by about 0.3 e at most, in perchlorates, where our DFT code's match a calculation with all the electrons."}, "notes": ["Sites are numbered by element in the order of the structure's list, and are given only where an element's atoms differ by 0.05 e or more.", "A Bader charge is not an oxidation state: in a salt it's usually smaller, and in an alloy it also counts how the atoms share the space.", "Our own script averages the atoms' charges, and gives any maximum of the density on a bond between two like atoms of a non-metal or metalloid to those atoms.", "Electrons between the atoms, as in an electride, count as an atom's unless the density has a maximum there.", "The values leave out spin–orbit coupling."], "structure": {"cell": {"a": 4.833, "c": 11.075}, "sites": [["Ba", "2g", 0, 0.5, 0.2422], ["Pt", "1a", 0, 0, 0], ["Au", "1b", 0.5, 0.5, 0], ["Au", "2g", 0, 0.5, 0.6335], ["Sn", "1c", 0.5, 0.5, 0.5], ["Sn", "1d", 0, 0, 0.5], ["Sn", "2g", 0, 0.5, 0.8843]], "relaxed_in": "r²SCAN", "starting_structure": "a calculated one from the Alexandria database"}, "values": {"mean_charges_e": {"Ba": 1.33, "Pt": -1.06, "Au": -1.0, "Sn": 0.36}, "charges_of_unlike_sites_e": {"Au1": -0.86, "Au2": -1.08, "Sn1": 0.28, "Sn2": 0.27, "Sn3": 0.44}, "mean_basin_volumes_Å3": {"Ba": 26.7, "Pt": 26.9, "Au": 27.9, "Sn": 23.6}}, "ground_state": {"method": "r²SCAN", "program": "our DFT code", "energy_above_hull_meV_per_atom": 33, "magnetic_order": "none"}, "run_times": {"this_property": ["Our DFT code, r²SCAN single point with Bader charges (10 atoms, 384 k-points): 51 s on 4 vCPUs (AMD EPYC)."]}}